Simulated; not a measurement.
{"formula": "NiRhAu2", "space_group": "P4mm", "property": "Mössbauer parameters", "of": {"nucleus": "197Au"}, "method": {"name": "r²SCAN", "program": "dft", "known_error": "Those of linear gold(I) were 11 to 38% too small, and those of square-planar gold(III) up to 1.9 mm/s off, most of all where the measured one is near zero. These runs use the DFT code's usual PAW data, as the ground state did."}, "notes": ["The hyperfine field rests on the calculated magnetic order, leaves out its orbital and dipolar parts, which can be as large, and isn't given as a value. It has hardly been tested at this nucleus, and may be several times off.", "Spin–orbit coupling is left out, which can move the gradients at and beside Au. In our tests it moved some heavy elements' by next to nothing, and Bi's in Bi₂Se₃ by over half.", "The gradients are those of the magnetic state, whose order, uneven filling of the orbitals or slight distortion can give a site a gradient or an asymmetry that the structure's symmetry forbids.", "The remaining notes are on the crystal's structure and ground state.", "The magnetic orders were compared without spin–orbit coupling, which is strong on Rh, and can change which is lowest.", "r²SCAN can give a metal moments that are too large, or that the real one lacks, and can choose the wrong order."], "caution": "The crystal's structure or ground state is in some doubt; see the notes after the results.", "structure": {"cell": {"a": 2.798, "c": 7.651}, "sites": [["Ni", "1a", 0, 0, 0], ["Rh", "1b", 0.5, 0.5, 0.2016], ["Au", "1a", 0, 0, 0.4711], ["Au", "1b", 0.5, 0.5, 0.7616]], "relaxed_in": "r²SCAN", "starting_structure": "a calculated one from the Alexandria database"}, "values": {"sites": {"Au1": {"isomer_shift_mm_per_s": null, "quadrupole_splitting_mm_per_s": 0.37, "Vzz_1e21_V_per_m2": 3.48, "asymmetry": 0, "Vzz_axis": "along c", "contact_hyperfine_field_T": null}, "Au2": {"isomer_shift_mm_per_s": null, "quadrupole_splitting_mm_per_s": 0.42, "Vzz_1e21_V_per_m2": 3.99, "asymmetry": 0, "Vzz_axis": "along c", "contact_hyperfine_field_T": null}}}, "ground_state": {"method": "r²SCAN", "program": "dft", "energy_above_hull_meV_per_atom": 66, "magnetic_order": "ferromagnetic", "kind_of_order_is_decided_in_this_method": false}, "notes_on_the_results": {"notes": ["The parameters are for atoms at rest. Velocities are for the γ ray of 77.3 keV. The splitting has the sign of eQVzz, for the ground level's tabulated quadrupole moment Q of +547 mb (Stone, IAEA, INDC(NDS)-0833, 2021). A site's number counts its element's sites in the structure's order.", "At Au1 the isomer shift comes out as +0.32 mm/s.", "At Au1 the calculation gives a contact hyperfine field of −53.9 T, counted as positive along the crystal's net spin moment.", "At Au2 the isomer shift comes out as +0.73 mm/s.", "At Au2 the calculation gives a contact hyperfine field of −65.6 T, counted as positive along the crystal's net spin moment.", "By Löwdin's projections in the DFT code, Au1's d orbitals hold 9.72 electrons, and dxy + dx²−y² − (dxz + dyz)/2 − dz² is 0.00, with z along the axis of Vzz; Au2's d orbitals hold 9.74 electrons, and dxy + dx²−y² − (dxz + dyz)/2 − dz² is 0.00, with z along the axis of Vzz. These counts move charge from anions to cations, so they compare only between sites with like neighbours, and to about 0.03 electron. A positive imbalance makes Vzz more positive, but uneven p orbitals, which aren't counted, often outweigh it.", "The isomer shift is against a source in Pt, from the density at the nucleus by a straight line that is fitted to the measured shifts of 12 sites. It misses those by nearly a fifth of their range, so the shift isn't given as a value.", "The remaining notes are on the crystal's structure and ground state.", "The magnetic order is undecided, since the lowest states are too close to rank with confidence."]}, "run_times": {"this_property": ["r²SCAN single point with electric field gradients (4 atoms, 16,000 k-points, spin-polarised): 78 s on 16 vCPUs (Intel Xeon).", "r²SCAN single point with electric field gradients on a coarser k-mesh as a check (4 atoms, 6,776 k-points, spin-polarised): 2.0 min on 4 vCPUs (Intel Xeon).", "r²SCAN single point (4 atoms, 3,468 k-points, spin-polarised): 72 s on 4 vCPUs (AMD EPYC).", "Together these used 34 vCPU-minutes."]}}